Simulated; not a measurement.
{"title": "Selective deposition: binding and first reactions of Zr(NMe₂)₄ [tetrakis(dimethylamido)zirconium] on hydroxylated monoclinic ZrO₂(-111), with 4.5 bridging OH per nm²", "notation": "A star marks what is bound to the surface. NMe₂ is dimethylamido.", "series": [{"series": "Selective deposition: Zr(NMe₂)₄ [tetrakis(dimethylamido)zirconium] on each surface", "what_changes": "the surface"}, {"series": "Selective deposition: each precursor on hydroxylated monoclinic ZrO₂(-111), with 4.5 bridging OH per nm²", "what_changes": "the precursor"}], "method": {"slab": "The slab was cut from the bulk crystal, with 3 trilayers, of which the lowest is held. Water was split on it, at places that were sought with the learned potential PET-MAD and ranked in r²SCAN+rVV10. Its back has the same ending, which is held too. For this record DFT relaxed all but the 45 held atoms of the slab's 126 (Zr₃₆H₁₂O₇₈), in a periodic cell of 11.97 by 12.18 Å at 114° (1.33 nm²) that is 32.5 Å high.", "dft": "Plane-wave PAW DFT, with a cutoff of 540 eV (around which the plane waves fade out), the Γ point alone, Gaussian smearing of 0.01 eV and a dipole correction. Each gas is one molecule in a box, at the same cutoff. Structures were converged on r²SCAN+rVV10's own forces, to 0.03 eV/Å unless a doubt says otherwise, by our optimiser, in which a learned potential only chooses the next point. Each energy is then a single point with a search for lower electronic states, magnetic ones included. The values in HSE06-D3(BJ), optB88-vdW, rev-vdW-DF2 and ωB97M-V are such single points on r²SCAN+rVV10's structures, and not those methods' own minima or saddles.", "search_for_poses": "Poses of the whole molecule were proposed by the learned potential PET-MAD-S 1.6.0 and another learned potential, from 240 starts and by brief heating. DFT relaxed 6 of the lowest. The bound state is the lowest that stayed whole, of those and of the reactions' own starts, and a lower one may exist.", "search_for_reactions": "The sorts of reaction were chosen by rule, from the molecule's groups and the face's sites. Each was searched with the potential PET-MAD (PET-MAD-S 1.6, learned from r²SCAN without spin), with D3(BJ) added, from many docked starts at a few sites of each kind and from the lowest poses, by climbing from half-made bonds and by driving them. A second search with a learned potential proposed further paths. DFT followed the likeliest paths of the likeliest sorts, going by their tops and by how firmly their products are held. A product is its own path's, and a lower one may lie at another site. A saddle has a negative curvature in DFT, and was followed down on both sides. No barrier was searched for between the gas, the bound state and a path's own start. A lower path, or another reaction altogether, may exist.", "warnings": "The optimiser's points go through the program's interface for dynamics, which can warn of a trajectory's energy whenever the search jumps to an unrelated structure. A real change of electronic state at a given structure shows against its single point, and is then listed as a doubt.", "states": "All of these are r²SCAN+rVV10's, unless a key names another method. An atom's number is its place in the cell, and a bonded neighbour is any atom within about 1.3 times the sum of the covalent radii, which at a saddle can be a mere contact. Energies count from the surface before the step, with any arriving gas far away. An imaginary wavenumber is from DFT's curvature along a direction that the optimiser's model gave, so its size is a lower limit. A slab's gap and edges are those of the whole thin slab at its k-points, surface states and underside included, so they aren't the material's own. Where a molecule has no bound empty level, its LUMO is a state of its box. The dipole is the whole cell's, and is positive where its positive end is on top. Lists of vibrations hold the other atoms still, and so can give a smaller imaginary one. Positions are those of the molecule and the atoms that hold it, with the vacuum along +z."}, "known_errors": ["This method's transition states missed our check against measurements: r²SCAN+rVV10 put 18 of 19, mostly of small molecules on silicon and metals, lower against the gas than experiments do, and was off by 0.38 eV on average (76% of their mean size, or 3.7 decades in a rate at 250 °C), and rev-vdW-DF2 by 0.30 eV (59%). A second check judged r²SCAN+rVV10's mean errors by pass marks that we fixed beforehand. Its measurements are mostly of small molecules, and its desorptions mostly of weakly bound ones, near 200 K. The 55 free-energy barriers to desorption from metals were 22% off, mostly too high, which passes, but is no better than guessing one value for all (rev-vdW-DF2 was 30% off, mostly too low, and misses). Without Au and Ag r²SCAN+rVV10's error is 32%, which would miss. The 31 on bare oxides and graphite were 18% off, which passes (rev-vdW-DF2 was 29% off, and misses). The 20 prefactors of desorption were 1.5 decades off, mostly too high, which only just passes, but is no better than guessing one value for all. The 16 free-energy barriers to a first reaction on metals were 26% off, mostly too low, which misses (rev-vdW-DF2 was 26% off, mostly too low, and misses). The 14 free-energy barriers to a layer's decomposition on metals were 51% off, mostly too high, which misses, and is no better than guessing one value for all (rev-vdW-DF2 was 50% off, and misses). The worst was four times too high, in a perfect layer that left its fragments no free site, and 3 more layers gave no value. The 10 chances that a precursor reacts at a collision were 4.2 decades off, too high in 8, which misses, and is no better than guessing one value for all (rev-vdW-DF2 was 4.0 decades off, too high in 8, and misses). About half of those references are our estimates from the dose that saturates a face, whereas the calculation is for its best site. The 12 chances that H₂ or CH₄ reacts at a collision with a metal were 1.6 decades off, too high in 12, which passes (rev-vdW-DF2 was 1.0 decades off, too high in 10, and passes). The 43 full layers' densities were 27% off, which misses. On metals the outcome was right for 42 of 43 molecules that react on heating, and 18 of 27 that leave whole, which misses. Another 5 of its slowest cases hadn't ended. No rate was checked for a precursor of Mo, Ru or Hf, on a native oxide, or for any precursor on a layer.", "In r²SCAN+rVV10, 39 bound states moved by 0.02 eV on average (1% of the binding), and by 0.2 eV at most. The tops of 34 fastest reactions moved by 0.11 eV (11% of the barrier): four were lower by 0.1 to 0.5 eV, and three were higher, the worst by 0.8 and 1.2 eV. Once a slower reaction's top fell by 0.5 eV, which made it the fastest. Both searches share their potentials and their rules for sites, so they can miss the same path.", "Outside the rates, energies are electronic ones, extrapolated to no smearing, with no zero-point, thermal or entropy terms and no spin–orbit coupling. They hold for this slab and coverage, and the slab's size wasn't varied for this case.", "The face is one ideal slab, without steps, defects or impurities other than any that its description names, and it carries one such molecule in each cell.", "These are calculated steps on ideal slabs, and no forecast of whether or where a film grows, even where the methods agree. A rule that we built on such steps called 22 of 50 published cases of selective deposition rightly (44%), where always saying “no selectivity” gets 25."], "doubts": ["Some of these results are doubtful; see the notes after them."], "binding": {"value": {"quantity": "adsorption energy, which is negative where it binds. With its sign turned it's the barrier to desorption, if none lies in the way of adsorption", "eV": {"r²SCAN+rVV10": -3.07, "HSE06-D3(BJ)": -3.25, "optB88-vdW": -2.83, "rev-vdW-DF2": -2.44, "ωB97M-V": -3.32}, "agreement": "The slab's 5 methods with dispersion agree on the sign, and span 0.88 eV, or 29% of r²SCAN+rVV10's value."}, "relaxed_poses_above_the_lowest_in_r²SCAN+rVV10_eV": "0.00, 0.19, 0.24, 0.24, 0.30, 0.54. These are the relaxations' own energies, before any search for a lower magnetic state.", "held_by": "2 bonds between its Zr and the face's O, 2 bonds between its N and the face's Zr and 1 hydrogen bond between its N and the face's H", "shortest_distances_Å": {"its Zr to the face's O": 2.18, "its N to the face's Zr": 2.41, "its N to the face's H": 1.94}, "its_most_stretched_bond": "Zr–N, by 14%", "states": {"the surface alone": {"bonded_neighbours_Å": {"O107": "Zr100 2.05, Zr103 2.17, Zr97 2.20", "O119": "H125 0.96, Zr97 2.19, Zr103 2.36"}, "bader_charges_e": {"O107": -1.3, "O119": -1.26}, "gap_eV": {"r²SCAN+rVV10": 4.43, "HSE06-D3(BJ)": 5.56}, "band_edges_from_the_vacuum_eV": {"r²SCAN+rVV10": {"highest_filled": -6.52, "lowest_empty": -2.09}, "HSE06-D3(BJ)": {"highest_filled": -7.22, "lowest_empty": -1.67}}, "dipole_e_Å": 0.0}, "the free molecule": {"bonded_neighbours_Å": {"Zr127": "N156 2.06, N138 2.06, N147 2.06, N129 2.06"}, "bader_charges_e": {"Zr127": 2.36}, "homo_lumo_gap_eV": {"r²SCAN+rVV10": 4.14, "HSE06-D3(BJ)": 4.75}}, "the bound molecule": {"bonded_neighbours_Å": {"O107": "Zr100 2.20, Zr127 2.25, Zr103 2.29, Zr97 2.30", "O119": "H125 0.96, Zr97 2.17, Zr127 2.18", "Zr127": "N147 2.07, N129 2.19, N156 2.27, N138 2.34, O119 2.18, O107 2.25, C146 2.74"}, "bader_charges_e": {"O107": -1.37, "O119": -1.28, "Zr127": 2.48, "sum over the atoms from the gas": 0.07}, "gap_eV": {"r²SCAN+rVV10": 2.86, "HSE06-D3(BJ)": 3.81}, "dipole_e_Å": 0.26}}, "vibrations": {"method": "r²SCAN+rVV10, harmonic, with imaginary wavenumbers written as negative", "moving_atoms": "C8H27N4O3Zr", "zero_point_energy_less_the_reactants_eV": 0.22, "wavenumbers_per_cm": [3836, 3819, 3164, 3142, 3137, 3136, 3125, 3106, 3100, 3084, 3025, 3006, 3002, 2984, 2974, 2974, 2964, 2959, 2954, 2940, 2935, 2929, 2917, 2916, 2915, 2905, 2891, 1524, 1518, 1512, 1506, 1500, 1499, 1498, 1495, 1492, 1486, 1481, 1476, 1475, 1467, 1465, 1456, 1454, 1448, 1444, 1429, 1426, 1418, 1415, 1411, 1272, 1250, 1239, 1228, 1177, 1156, 1155, 1147, 1141, 1126, 1124, 1117, 1101, 1099, 1097, 1088, 1082, 1069, 1056, 1045, 1021, 942, 930, 923, 913, 837, 772, 738, 548, 543, 518, 517, 508, 505, 490, 470, 449, 440, 429, 422, 405, 392, 379, 369, 362, 355, 343, 335, 334, 329, 325, 316, 291, 283, 275, 266, 257, 253, 247, 243, 234, 223, 217, 201, 192, 183, 170, 163, 161, 142, 133, 123, 109, 93, 85, 64, 59, 59]}, "positions_Å": "Zr97 7.68 2.09 14.28; Zr100 10.24 -0.43 14.59; Zr103 10.73 3.63 14.89; O107 9.71 1.61 15.22; O119 7.88 2.93 16.26; H125 7.19 3.52 16.58; Zr127 9.17 1.58 17.40; C128 5.90 1.37 17.76; N129 7.19 0.70 17.75; C130 7.12 -0.31 18.80; H131 5.80 2.09 16.96; H132 5.07 0.65 17.64; H133 5.71 1.87 18.73; H134 6.75 0.12 19.74; H135 8.09 -0.75 19.01; H136 6.43 -1.12 18.53; C137 9.67 4.79 17.77; N138 10.37 3.58 17.30; C139 11.57 3.50 18.14; H140 10.27 5.69 17.59; H141 8.72 4.94 17.25; H142 9.49 4.74 18.85; H143 12.28 4.31 17.90; H144 12.08 2.55 18.03; H145 11.30 3.61 19.20; C146 8.62 2.44 19.94; N147 9.57 1.47 19.43; C148 10.26 0.84 20.52; H149 7.88 1.98 20.61; H150 8.05 2.93 19.13; H151 9.11 3.26 20.49; H152 10.94 0.07 20.16; H153 10.86 1.56 21.10; H154 9.56 0.36 21.22; C155 9.94 -1.60 17.67; N156 10.29 -0.35 17.00; C157 11.67 -0.04 17.38; H158 8.92 -1.90 17.44; H159 10.61 -2.41 17.33; H160 10.06 -1.53 18.76; H161 12.03 0.84 16.83; H162 11.78 0.15 18.46; H163 12.33 -0.88 17.14"}, "reactions": [{"sort": "exchange of its NMe₂ with the face's O–H", "equation": "O–H* + Zr(NMe₂)₄ → O–Zr(NMe₂)₃* + HNMe₂", "outcome": "All the structures that it had calculated, on any proposed path, were then linked to their near neighbours. The top that is given is the highest structure on the lowest such chain from the whole molecule to a product of this sort, perhaps at another site. That product lies at about -3.3 eV in r²SCAN+rVV10, and the one given on the surface is another form, the way to which wasn't searched for. Any doubts or notes on a saddle or a path are the first search's. The by-product was then taken away and the rest relaxed by DFT, with no saddle for its leaving searched for.", "doubts": ["Its top is the highest structure on the lowest way through all that DFT's search calculated, and may be no true saddle."], "values": [{"quantity": "barrier, from the bound molecule to the approximate top", "eV": {"r²SCAN+rVV10": 0.15, "HSE06-D3(BJ)": 0.16, "optB88-vdW": 0.14, "rev-vdW-DF2": 0.12, "ωB97M-V": 0.25}, "agreement": "The slab's 5 methods with dispersion span 0.13 eV, or 87% of r²SCAN+rVV10's value."}, {"quantity": "energy of the approximate top, from the reactants apart", "eV": {"r²SCAN+rVV10": -2.92, "HSE06-D3(BJ)": -3.09, "optB88-vdW": -2.69, "rev-vdW-DF2": -2.32, "ωB97M-V": -3.06}, "agreement": "The slab's 5 methods with dispersion agree on the sign, and span 0.77 eV, or 26% of r²SCAN+rVV10's value."}, {"quantity": "reaction energy with all the products on the surface, from the reactants apart", "eV": {"r²SCAN+rVV10": -3.91, "HSE06-D3(BJ)": -4.27, "optB88-vdW": -3.77, "rev-vdW-DF2": -3.38, "ωB97M-V": -4.1}, "agreement": "The slab's 5 methods with dispersion agree on the sign, and span 0.89 eV, or 23% of r²SCAN+rVV10's value."}, {"quantity": "reaction energy with the by-product in the gas, from the reactants apart", "eV": {"r²SCAN+rVV10": -3.21, "HSE06-D3(BJ)": -3.55, "optB88-vdW": -3.01, "rev-vdW-DF2": -2.76, "ωB97M-V": -3.41}, "agreement": "The slab's 5 methods with dispersion agree on the sign, and span 0.79 eV, or 25% of r²SCAN+rVV10's value."}, {"quantity": "desorption energy of the by-product, which includes the surface's relaxation afterwards, with no barrier searched for", "eV": {"r²SCAN+rVV10": 0.7, "HSE06-D3(BJ)": 0.72, "optB88-vdW": 0.76, "rev-vdW-DF2": 0.63, "ωB97M-V": 0.69}, "agreement": "The slab's 5 methods with dispersion agree on the sign, and span 0.13 eV, or 19% of r²SCAN+rVV10's value."}], "states": [{"state": "the approximate top", "lengths_Å": {"H121–N129": 1.37, "Zr127–O119": 2.15, "O115–H121": 1.18, "H125–O115": 4.59, "Zr127–N129": 2.34, "O119–H125": 0.96}, "bonded_neighbours_Å": {"O115": "H121 1.18, Zr92 2.11, Zr105 2.15", "O119": "H125 0.96, Zr127 2.15, Zr97 2.17", "H121": "O115 1.18", "H125": "O119 0.96", "Zr127": "N138 2.06, N147 2.25, N156 2.32, N129 2.34, O119 2.15, O107 2.19, C139 2.72", "N129": "C130 1.47, C128 1.47, Zr127 2.34"}, "bader_charges_e": {"O115": -1.3, "O119": -1.28, "H121": 0.56, "H125": 0.59, "Zr127": 2.5, "N129": -1.18}, "gap_eV": {"r²SCAN+rVV10": 3.24, "HSE06-D3(BJ)": 4.21}, "dipole_e_Å": 0.44}, {"state": "the products together on the surface", "bonded_neighbours_Å": {"O115": "H125 1.01, Zr92 2.15, Zr105 2.18", "O119": "Zr127 1.90, Zr97 2.06", "H121": "N129 1.02", "H125": "O115 1.01", "Zr127": "O119 1.90, O107 2.18, N138 2.12, N147 2.20, N156 2.20", "N129": "H121 1.02, C128 1.46, C130 1.46"}, "bader_charges_e": {"O115": -1.34, "O119": -1.23, "H121": 0.38, "H125": 0.62, "Zr127": 2.46, "N129": -1.08}, "gap_eV": {"r²SCAN+rVV10": 3.42, "HSE06-D3(BJ)": 4.4}, "dipole_e_Å": 0.48}, {"state": "the product without its by-product", "bonded_neighbours_Å": {"O115": "H125 0.97, Zr105 2.21, Zr92 2.23", "O119": "Zr127 1.91, Zr97 2.08", "H125": "O115 0.97", "Zr127": "O119 1.91, O107 2.20, N138 2.09, N147 2.19, N156 2.21, C148 2.86"}, "bader_charges_e": {"O115": -1.3, "O119": -1.25, "H125": 0.59, "Zr127": 2.45}, "gap_eV": {"r²SCAN+rVV10": 3.14, "HSE06-D3(BJ)": 4.13}, "dipole_e_Å": 0.21}], "vibrations_at_its_top": {"method": "r²SCAN+rVV10, harmonic, with imaginary wavenumbers written as negative", "moving_atoms": "C8H27N4O3Zr", "zero_point_energy_less_the_reactants_eV": 0.12, "wavenumbers_per_cm": [3835, 3833, 3187, 3143, 3141, 3140, 3138, 3103, 3077, 3020, 3018, 3003, 2999, 2991, 2987, 2969, 2969, 2966, 2961, 2959, 2950, 2931, 2927, 2923, 2920, 2904, 1528, 1521, 1513, 1511, 1510, 1500, 1498, 1495, 1493, 1485, 1481, 1480, 1477, 1476, 1473, 1469, 1466, 1456, 1449, 1447, 1430, 1426, 1418, 1412, 1408, 1389, 1274, 1246, 1228, 1228, 1180, 1157, 1155, 1150, 1142, 1124, 1113, 1112, 1102, 1098, 1091, 1088, 1084, 1071, 1043, 1041, 935, 921, 915, 912, 754, 732, 598, 542, 531, 518, 516, 505, 493, 473, 458, 449, 436, 434, 420, 413, 380, 370, 367, 357, 346, 339, 326, 322, 318, 312, 285, 281, 267, 261, 256, 253, 248, 241, 230, 224, 218, 202, 187, 185, 178, 168, 155, 143, 136, 131, 111, 107, 82, 74, 68, 64, -850]}, "positions_Å": {"the approximate top": "Zr92 2.13 9.22 14.07; Zr97 2.69 13.20 14.25; Zr100 5.27 10.67 14.57; Zr103 5.76 14.75 14.88; Zr105 -0.63 10.95 14.80; O107 4.73 12.71 15.24; O115 1.12 10.11 15.70; O119 2.81 13.93 16.30; H121 1.70 10.77 16.50; H125 2.11 14.51 16.60; Zr127 4.16 12.62 17.35; C128 2.09 10.52 18.65; N129 2.10 11.52 17.57; C130 0.86 12.28 17.74; H131 1.92 10.99 19.63; H132 1.28 9.80 18.48; H133 3.02 9.98 18.70; H134 -0.01 11.60 17.72; H135 0.72 13.00 16.94; H136 0.82 12.80 18.71; C137 5.10 11.85 20.51; N138 4.43 12.47 19.39; C139 3.44 13.42 19.86; H140 4.39 11.34 21.17; H141 5.83 11.12 20.17; H142 5.63 12.60 21.12; H143 2.90 13.90 19.02; H144 3.89 14.24 20.43; H145 2.67 12.95 20.48; C146 5.07 9.44 17.64; N147 5.31 10.72 16.98; C148 6.65 11.15 17.39; H149 4.10 9.03 17.36; H150 5.12 9.52 18.74; H151 5.84 8.72 17.34; H152 6.96 12.05 16.84; H153 6.73 11.34 18.47; H154 7.38 10.37 17.16; C155 4.57 15.83 17.77; N156 5.31 14.64 17.31; C157 6.49 14.59 18.18; H158 3.63 15.96 17.23; H159 4.35 15.76 18.85; H160 5.16 16.74 17.62; H161 7.16 15.45 17.98; H162 6.20 14.65 19.23; H163 7.06 13.68 18.05", "the product without its by-product": "Zr92 2.17 9.18 14.01; Zr97 2.65 13.12 14.38; Zr100 5.27 10.67 14.55; Zr103 5.76 14.76 14.81; Zr105 -0.70 10.95 14.76; O107 4.85 12.77 15.10; O115 1.10 10.11 15.74; O119 2.55 12.69 16.41; H125 1.60 10.85 16.13; Zr127 4.28 12.68 17.23; C137 4.94 12.70 20.39; N138 4.01 12.57 19.29; C139 2.66 12.36 19.79; H140 4.95 11.79 21.02; H141 5.95 12.87 20.04; H142 4.67 13.54 21.05; H143 1.95 12.25 18.97; H144 2.32 13.20 20.41; H145 2.60 11.45 20.41; C146 4.69 9.63 17.71; N147 5.27 10.74 16.97; C148 6.60 11.03 17.53; H149 3.64 9.49 17.44; H150 4.75 9.80 18.79; H151 5.21 8.69 17.49; H152 7.02 11.92 17.06; H153 6.56 11.17 18.62; H154 7.30 10.20 17.34; C155 4.05 15.55 17.57; N156 5.18 14.70 17.15; C157 6.31 15.00 18.05; H158 3.16 15.37 16.96; H159 3.78 15.34 18.62; H160 4.29 16.61 17.48; H161 6.80 15.94 17.77; H162 5.96 15.11 19.08; H163 7.05 14.21 18.04"}}, {"sort": "scission of its Zr–NMe₂ bond", "equation": "Zr(NMe₂)₄ → Zr(NMe₂)₃* + NMe₂*, with further changes of bonds", "reacting_bonds": {"where_the_path's_search_began": "with the molecule's Zr brought to an OH bonded to two Zr, and its N to a Zr atom bonded to six O", "bonds_to_form": ["Zr127–O119", "N147–Zr100"], "bonds_to_break": ["Zr127–N147"]}, "outcome": "One saddle was found on the path. Another proposed path has a saddle 0.12 eV lower in r²SCAN+rVV10, but was passed over, as its product was poorer or its other stages higher or not found.", "doubts": ["Some of these results are doubtful; see the notes after them."], "values": [{"quantity": "barrier, from the bound molecule to the highest saddle", "eV": {"r²SCAN+rVV10": 1.43, "HSE06-D3(BJ)": 1.3, "optB88-vdW": 1.39, "rev-vdW-DF2": 1.39, "ωB97M-V": 1.42}, "agreement": "The slab's 5 methods with dispersion span 0.13 eV, or 9% of r²SCAN+rVV10's value."}, {"quantity": "energy of the highest saddle, from the reactants apart", "eV": {"r²SCAN+rVV10": -1.64, "HSE06-D3(BJ)": -1.95, "optB88-vdW": -1.43, "rev-vdW-DF2": -1.05, "ωB97M-V": -1.89}, "agreement": "The slab's 5 methods with dispersion agree on the sign, and span 0.90 eV, or 55% of r²SCAN+rVV10's value."}, {"quantity": "reaction energy with all the products on the surface, from the reactants apart", "eV": {"r²SCAN+rVV10": -4.16, "HSE06-D3(BJ)": -4.59, "optB88-vdW": -4.0, "rev-vdW-DF2": -3.57, "ωB97M-V": -4.49}, "agreement": "The slab's 5 methods with dispersion agree on the sign, and span 1.02 eV, or 25% of r²SCAN+rVV10's value."}], "states": [{"state": "the saddle", "is": "a saddle", "energy_eV": -1.64, "lengths_Å": {"Zr127–O119": 2.12, "N147–Zr100": 2.81, "Zr127–N147": 2.9}, "angles_deg": {"N147–Zr127–O119": 66, "Zr127–N147–Zr100": 117}, "imaginary_wavenumber_per_cm": 123, "bonded_neighbours_Å": {"Zr100": "O79 2.08, O113 2.08, O94 2.14, O109 2.15, O107 2.20, O89 2.23, N147 2.81", "O119": "H125 0.97, Zr127 2.12, Zr97 2.16", "Zr127": "N138 2.06, N129 2.31, N156 2.33, O119 2.12, O110 2.29, O115 2.36", "N147": "C148 1.46, C146 1.47, Zr100 2.81"}, "bader_charges_e": {"Zr100": 2.66, "O119": -1.29, "Zr127": 2.52, "N147": -1.21, "sum over the atoms from the gas": 0.1}, "gap_eV": {"r²SCAN+rVV10": 2.51, "HSE06-D3(BJ)": 3.43}, "dipole_e_Å": 0.02, "other_bonds_since_the_reactants": "Zr101–N156, Zr105–N129, O110–Zr127 and O115–Zr127 formed, and Zr103–O119 and Zr105–O118 parted"}, {"state": "the path's end", "is": "a minimum", "energy_eV": -4.16, "lengths_Å": {"Zr127–O119": 1.94, "N147–Zr100": 2.47, "Zr127–N147": 4.31}, "bonded_neighbours_Å": {"Zr100": "O79 2.09, O113 2.10, O94 2.11, O109 2.14, O107 2.19, O89 2.26, N147 2.47", "O119": "Zr127 1.94, Zr97 2.03", "Zr127": "O119 1.94, O110 2.27, O115 2.61, N138 2.08, N156 2.19, N129 2.33", "N147": "H125 1.03, C148 1.47, C146 1.47, Zr100 2.47"}, "bader_charges_e": {"Zr100": 2.67, "O119": -1.24, "Zr127": 2.5, "N147": -1.13, "sum over the atoms from the gas": 0.31}, "gap_eV": {"r²SCAN+rVV10": 3.22, "HSE06-D3(BJ)": 4.18}, "dipole_e_Å": 0.22, "other_bonds_since_the_reactants": "Zr101–N156, Zr105–N129, O110–Zr127, O115–Zr127 and H125–N147 formed, and Zr103–O119, Zr105–O118 and O119–H125 parted"}], "notes_on_the_results": {"doubts": ["By the path's end, H125–N147 formed, and O119–H125 parted too. The energies include that.", "Another proposed path, which might be lower, came to nothing in DFT. It reacted in another way first."]}}], "rates": {"about": "Rates are by transition-state theory, from each named method's energies on r²SCAN+rVV10's structures, with a value for each temperature. The spread is the range of the methods' logarithms. rev-vdW-DF2 and optB88-vdW are close kin, so their agreement shows little. Gases are ideal, with their translation, rigid rotation, symmetry number and spin. Calculated vibrations are r²SCAN+rVV10's harmonic ones, of the whole molecule and of the surface's light atoms that it engages. A small imaginary one counts as real, and any under 50 cm⁻¹ is raised to that. Estimated vibrations come from a rule of ours, which turns a gas's rigid motions into soft vibrations and is fitted to calculated ones, so their prefactors are only typical ones. On 919 calculated states, most of them outside that fit, it misses the free energy's thermal part by 12% on average (about 13-fold in a rate at 280 °C), and by far more with bulky ligands, so it's shifted to match a like calculated state where there is one. Every site is taken to cover 0.2 nm², to match the calculated one, to ignore its neighbours and to trap each molecule that strikes it while it's empty. Desorption follows from that by detailed balance. “At once” marks a constant over kT/h, about 10¹³ s⁻¹, where this theory fails and no spread is given. A reaction's rate is how fast an unreacted site is converted for good, if that were its only reaction. A product can fall back until its by-product leaves, or until a further step uses it up, which is assumed to take a second. Only the time that a site spends unreacted is counted, so a rate can exceed that step's. The rate includes the wait for a molecule, so it can't exceed the collisions, and methods that all reach that limit may still differ on the barrier. Tunnelling, other conformers and a weakly bound molecule's free gliding are left out, so the spread isn't the whole error. These are single steps on an ideal face, and not rates of growth.", "celsius": [150, 250, 350, 450], "gas_pressure_Pa": 10, "log10_collisions_with_a_site_per_second": [4.2, 4.1, 4.1, 4.1], "the_whole_molecule": {"vibrations": "calculated", "entropy_of_adsorption_J_per_mol_K_at_250_C_and_1_bar": -337, "desorption": {"log10_prefactor_per_second_at_250_C": 25.5, "arrhenius_activation_energy_eV_at_250_C": {"r²SCAN+rVV10": 2.92, "rev-vdW-DF2": 2.29, "optB88-vdW": 2.68, "HSE06-D3(BJ)": 3.1, "ωB97M-V": 3.17}, "log10_rate_constant_per_second": {"r²SCAN+rVV10": [-9.2, -2.6, 1.9, 5.2], "rev-vdW-DF2": [-1.7, 3.5, 7.0, 9.5], "optB88-vdW": [-6.4, -0.2, 3.9, 6.8], "HSE06-D3(BJ)": [-11.4, -4.3, 0.5, 3.9], "ωB97M-V": [-12.2, -5.0, -0.1, 3.4], "spread": [10.5, 8.5, 7.1, 6.1]}}, "log10_share_of_sites_taken_if_it_did_not_react": {"r²SCAN+rVV10": [0.0, 0.0, 0.0, -1.1], "rev-vdW-DF2": [0.0, -0.1, -2.9, -5.5], "optB88-vdW": [0.0, 0.0, -0.2, -2.8], "HSE06-D3(BJ)": [0.0, 0.0, 0.0, -0.2], "ωB97M-V": [0.0, 0.0, 0.0, -0.1], "spread": [0.0, 0.1, 2.9, 5.4]}}, "reactions": [{"equation": "O–H* + Zr(NMe₂)₄ → O–Zr(NMe₂)₃* + HNMe₂", "note": "An approximate top stands in for its transition state, so its rate is rough.", "vibrations": "calculated", "over_its_transition_state_from_the_bound_molecule": {"log10_prefactor_per_second_at_250_C": 13.0, "arrhenius_activation_energy_eV_at_250_C": {"r²SCAN+rVV10": 0.07, "rev-vdW-DF2": 0.04, "optB88-vdW": 0.06, "HSE06-D3(BJ)": 0.08, "ωB97M-V": 0.17}, "log10_rate_constant_per_second": {"r²SCAN+rVV10": [12.2, 12.3, 12.4, 12.5], "rev-vdW-DF2": [12.5, 12.6, 12.6, 12.7], "optB88-vdW": [12.3, 12.4, 12.5, 12.6], "HSE06-D3(BJ)": [12.0, 12.2, 12.3, 12.4], "ωB97M-V": [10.9, 11.3, 11.6, 11.8], "spread": [1.6, 1.3, 1.0, 0.9]}}, "log10_reverse_rate_constant_per_second": {"r²SCAN+rVV10": [0.1, 2.2, 3.5, 4.6], "rev-vdW-DF2": [-0.8, 1.4, 2.9, 4.0], "optB88-vdW": [-1.0, 1.2, 2.8, 3.9], "HSE06-D3(BJ)": [-2.2, 0.3, 2.0, 3.2], "ωB97M-V": [-0.5, 1.7, 3.1, 4.2], "spread": [2.3, 1.9, 1.5, 1.4]}, "desorption_of_its_by_product": {"log10_prefactor_per_second_at_250_C": 17.2, "arrhenius_activation_energy_eV_at_250_C": {"r²SCAN+rVV10": 0.6, "rev-vdW-DF2": 0.53, "optB88-vdW": 0.66, "HSE06-D3(BJ)": 0.62, "ωB97M-V": 0.59}, "log10_rate_constant_per_second": {"r²SCAN+rVV10": [10.0, 11.4, 12.3, 13.0], "rev-vdW-DF2": [10.9, 12.1, 12.9, "at once"], "optB88-vdW": [9.3, 10.8, 11.8, 12.5], "HSE06-D3(BJ)": [9.8, 11.3, 12.2, 12.9], "ωB97M-V": [10.2, 11.5, 12.4, 13.1], "spread": [1.6, 1.3, 1.1, null]}}, "log10_chance_that_a_colliding_molecule_reacts_before_it_leaves": {"r²SCAN+rVV10": [0.0, 0.0, 0.0, 0.0], "rev-vdW-DF2": [0.0, 0.0, 0.0, 0.0], "optB88-vdW": [0.0, 0.0, 0.0, 0.0], "HSE06-D3(BJ)": [0.0, 0.0, 0.0, 0.0], "ωB97M-V": [0.0, 0.0, 0.0, 0.0], "spread": [0.0, 0.0, 0.0, 0.0]}, "log10_rate_per_site_per_second_if_it_were_the_only_reaction": {"r²SCAN+rVV10": [4.2, 4.1, 4.1, 4.1], "rev-vdW-DF2": [4.2, 4.1, 4.1, 4.1], "optB88-vdW": [4.2, 4.1, 4.1, 4.1], "HSE06-D3(BJ)": [4.2, 4.1, 4.1, 4.1], "ωB97M-V": [4.2, 4.1, 4.1, 4.1], "spread": [0.0, 0.0, 0.0, 0.0]}}, {"equation": "Zr(NMe₂)₄ → Zr(NMe₂)₃* + NMe₂*, with further changes of bonds", "vibrations": "calculated and estimated", "over_its_transition_state_from_the_bound_molecule": {"log10_prefactor_per_second_at_250_C": 13.4, "log10_rate_constant_per_second": {"r²SCAN+rVV10": [-3.5, -0.2, 1.9, 3.5], "rev-vdW-DF2": [-3.1, 0.1, 2.2, 3.8], "optB88-vdW": [-3.1, 0.1, 2.2, 3.8], "HSE06-D3(BJ)": [-1.9, 1.0, 3.0, 4.4], "ωB97M-V": [-3.4, -0.2, 2.0, 3.5], "spread": [1.6, 1.2, 1.1, 0.9]}}, "log10_rate_per_site_per_second_if_it_were_the_only_reaction": {"r²SCAN+rVV10": [-3.5, -0.2, 1.9, 2.4], "rev-vdW-DF2": [-3.1, 0.0, -0.7, -1.7], "optB88-vdW": [-3.1, 0.1, 2.0, 1.0], "HSE06-D3(BJ)": [-1.9, 1.0, 3.0, 3.8], "ωB97M-V": [-3.4, -0.2, 2.0, 3.4], "spread": [1.6, 1.2, 3.7, 5.5]}}]}, "notes_on_the_results": {"doubts": ["Every OH bridges two Zr, whereas half of those on the like face of HfO₂ are terminal, so the two differ in their sites as well as their cation.", "The face has rearranged under the bound molecule, in that 1 of its Zr–O bonds parted. The binding includes that, and no barrier to it was searched for."]}, "run_times": ["placing of the adsorbate's starts, by geometry alone: 10 s on 4 vCPUs (Intel Xeon).", "relaxations with a learned potential, and not DFT, 2 runs (163 atoms): 2 to 62 s each on one shared H100.", "anneals by molecular dynamics, and relaxations with a learned potential, and not DFT, 3 runs (153 to 163 atoms): 43 to 69 s each on one shared H100.", "search for poses with the learned potential PET-MAD-S 1.6.0 and D3 (163 atoms): 2,118 s on 16 vCPUs (AMD EPYC).", "r²SCAN+rVV10 relaxation, with the learned potential PET-MAD choosing the steps, 16 runs (126 to 163 atoms): 37 to 343 s each on 16 vCPUs (AMD EPYC, Intel Xeon).", "r²SCAN+rVV10 single point, with a search for lower electronic states, 18 runs (126 to 163 atoms): 90 to 456 s each on 16 vCPUs (AMD EPYC, Intel Xeon).", "r²SCAN+rVV10 relaxation of a molecule in the DFT code, with the learned potential PET-MAD choosing the steps (37 atoms): 100 s on 16 vCPUs (Intel Xeon).", "r²SCAN+rVV10 single point of a molecule in the DFT code, with a search for lower electronic states (37 atoms): 50 s on 16 vCPUs (AMD EPYC).", "search for the step's paths with the learned potential PET-MAD and D3(BJ), 2 runs (163 atoms): 4,151 to 7,929 s each on 32 vCPUs (AMD EPYC, Intel Xeon).", "first guesses at the step's saddles with the learned potential PET-MAD and D3(BJ), 2 runs (163 atoms): 724 to 840 s each on 16 vCPUs (Intel Xeon).", "searches for saddles and their ends with a learned potential, and not DFT, 6 runs (163 atoms): 36 to 357 s each on one shared H100.", "turning groups about their bonds, with no energies, 2 runs: 3 s each on 4 vCPUs (Intel Xeon).", "checks of the proposed structures with the learned potential PET-MAD and D3(BJ), 2 runs (163 atoms): 350 to 400 s each on 8 vCPUs (Intel Xeon).", "r²SCAN+rVV10 search for saddles and their ends in the DFT code, with the learned potential PET-MAD choosing the steps, 2 runs (163 atoms): 2,360 to 4,391 s each on 32 vCPUs (Intel Xeon).", "r²SCAN+rVV10 relaxation of a molecule in the DFT code, with the learned potential PET-MAD choosing the steps (10 atoms): 26 s on 8 vCPUs (AMD EPYC).", "r²SCAN+rVV10 single point of a molecule in the DFT code, with a search for lower electronic states (10 atoms): 24 s on 8 vCPUs (AMD EPYC).", "rev-vdW-DF2 single point of a molecule in the DFT code, with a search for lower electronic states (37 atoms): 90 s on 16 vCPUs (Intel Xeon).", "optB88-vdW single point of a molecule in the DFT code, with a search for lower electronic states (37 atoms): 89 s on 16 vCPUs (Intel Xeon).", "HSE06-D3(BJ) single point of a molecule in the DFT code, with a search for lower electronic states (37 atoms): 58 s on 16 vCPUs (AMD EPYC).", "ωB97M-V single point of a molecule in the DFT code, with a search for lower electronic states (37 atoms): 447 s on 16 vCPUs (Intel Xeon).", "rev-vdW-DF2 single point of a molecule in the DFT code, with a search for lower electronic states (10 atoms): 30 s on 8 vCPUs (AMD EPYC).", "optB88-vdW single point of a molecule in the DFT code, with a search for lower electronic states (10 atoms): 29 s on 8 vCPUs (AMD EPYC).", "HSE06-D3(BJ) single point of a molecule in the DFT code, with a search for lower electronic states (10 atoms): 47 s on 8 vCPUs (Intel Xeon).", "ωB97M-V single point of a molecule in the DFT code, with a search for lower electronic states (10 atoms): 67 s on 8 vCPUs (AMD EPYC).", "rev-vdW-DF2 single point, with a search for lower electronic states, 5 runs (126 to 163 atoms): 57 to 159 s each on 16 vCPUs (AMD EPYC, Intel Xeon).", "optB88-vdW single point, with a search for lower electronic states, 5 runs (126 to 163 atoms): 43 to 147 s each on 16 vCPUs (AMD EPYC, Intel Xeon).", "HSE06-D3(BJ) single point, with a search for lower electronic states (126 atoms): 21 s on one H200.", "ωB97M-V single point, with a search for lower electronic states (126 atoms): 56 s on one H200.", "rev-vdW-DF2 single points on 4 structures in the DFT code, with a search for lower electronic states (163 atoms): 947 s on 16 vCPUs (Intel Xeon).", "optB88-vdW single points on 4 structures in the DFT code, with a search for lower electronic states (163 atoms): 835 s on 16 vCPUs (Intel Xeon).", "HSE06-D3(BJ) single points on 4 structures in the DFT code, with a search for lower electronic states (163 atoms): 6,010 s on 16 vCPUs (Intel Xeon).", "ωB97M-V single points on 4 structures in the DFT code, with a search for lower electronic states (163 atoms): 5,906 s on 16 vCPUs (AMD EPYC).", "rev-vdW-DF2 single points on 3 structures in the DFT code, with a search for lower electronic states (163 atoms): 215 s on 16 vCPUs (AMD EPYC).", "optB88-vdW single points on 3 structures in the DFT code, with a search for lower electronic states (163 atoms): 322 s on 16 vCPUs (Intel Xeon).", "HSE06-D3(BJ) single points on 3 structures in the DFT code, with a search for lower electronic states (163 atoms): 1,656 s on 16 vCPUs (AMD EPYC).", "ωB97M-V single points on 3 structures in the DFT code, with a search for lower electronic states (163 atoms): 5,695 s on 16 vCPUs (Intel Xeon).", "r²SCAN+rVV10 force constants by finite differences in the DFT code, 40 runs (37 to 163 atoms): 346 to 2,683 s each on 16 vCPUs (AMD EPYC, Intel Xeon).", "HSE06-D3(BJ) single point, with a search for lower electronic states, 4 runs (153 to 163 atoms): 476 to 1,577 s each on 16 vCPUs (AMD EPYC, Intel Xeon).", "ωB97M-V single point, with a search for lower electronic states, 4 runs (153 to 163 atoms): 1,435 to 2,410 s each on 16 vCPUs (AMD EPYC, Intel Xeon).", "r²SCAN+rVV10 force constants by finite differences in the DFT code (10 atoms): 495 s on 8 vCPUs (Intel Xeon)."]}